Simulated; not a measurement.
{"formula": "Rb3NaNp2Se6", "space_group": "C2/m", "property": "electric field gradients and quadrupole couplings", "method": {"name": "r²SCAN+rVV10", "program": "dft", "known_error": "In our tests on 74 crystals, none a known magnet or with a U, 83 quadrupole couplings lay typically 10% from the measured ones, but small ones can be far off, and in four salts with nearly degenerate d orbitals Fe's Mössbauer splittings were mostly 1.6 to 3 times too large."}, "notes": ["The gradients are for atoms at rest. Vzz is the tensor's principal value of largest size. A coupling is the size of eQVzz/h, for the isotope's tabulated quadrupole moment Q (Stone, IAEA, INDC(NDS)-0833, 2021). A site's number counts its element's sites in the structure's order.", "Spin–orbit coupling is left out, which can move the gradients at and beside Np. In our tests it moved some heavy elements' by next to nothing, and Bi's in Bi₂Se₃ by over half.", "The gradients are those of the magnetic state, whose order, uneven filling of the orbitals or slight distortion can give a site a gradient or an asymmetry that the structure's symmetry forbids. Where it makes a site's atoms differ, the largest is given. An NQR line leaves out the hyperfine field of that order, which would split it.", "The remaining notes are on the crystal's structure and ground state.", "A partly filled 5f shell has several states in r²SCAN, and a calculation can end in one that is up to 0.1 eV per atom above the lowest, with another gap and another ranking of the magnetic orders.", "The ground state's moments on neptunium are the spins alone, without the orbital moments that spin–orbit coupling brings. The real moments on neptunium, and their order, may be quite different, or they may vanish.", "r²SCAN puts the filled 5f levels of neptunium too high and the empty ones too low, so the real gap may be much wider than r²SCAN's.", "With spin–orbit coupling a gap in r²SCAN+rVV10 is usually too narrow, so it needn't be nearer the real one than the gap without.", "r²SCAN+rVV10 can choose the wrong magnetic order, or give one to a crystal that really has none."], "caution": "Some of these results are doubtful; see the notes after them.", "structure": {"cell": {"a": 7.402, "b": 12.816, "c": 8.212, "beta": 107.31}, "sites": [["Rb", "2a", 0, 0, 0], ["Rb", "4g", 0, 0.3439, 0], ["Na", "2d", 0, 0.5, 0.5], ["Np", "4h", 0, 0.1675, 0.5], ["Se", "4i", 0.21, 0, 0.6939], ["Se", "8j", 0.2452, 0.3214, 0.6999]], "relaxed_in": "r²SCAN+rVV10", "starting_structure": "a calculated one from the Alexandria database"}, "values": {"sites": {"Rb1": {"Vzz_1e21_V_per_m2": -6.09, "asymmetry": 0.12, "isotope": "87Rb", "quadrupole_coupling_size_MHz": 19.6, "highest_NQR_line_MHz": 9.85}, "Rb2": {"Vzz_1e21_V_per_m2": -5.38, "asymmetry": 0.05, "isotope": "87Rb", "quadrupole_coupling_size_MHz": 17.4, "highest_NQR_line_MHz": 8.69}, "Na": {"Vzz_1e21_V_per_m2": 0.31, "asymmetry": 0.4, "Vzz_axis": "at 67° to its shortest bond (to Se)", "isotope": "23Na", "quadrupole_coupling_size_MHz": 0.782, "highest_NQR_line_MHz": 0.401}, "Np": {"Vzz_1e21_V_per_m2": null}, "Se1": {"Vzz_1e21_V_per_m2": -2.37, "asymmetry": 0.92}, "Se2": {"Vzz_1e21_V_per_m2": -2.19, "asymmetry": 0.69}}}, "ground_state": {"method": "r²SCAN+rVV10", "program": "dft", "energy_above_hull_meV_per_atom": 0, "magnetic_order": "antiferromagnetic"}, "notes_on_the_results": {"notes": ["In 10²¹ V/m², Vzz comes out as +7.17 (asymmetry 0.12) at Np. That isn't given as a value, since the f shell may be partly filled, and this calculation can't be relied on for which of its orbitals are filled.", "Where the asymmetry is near 1, Vzz's sign and axis say little."]}, "run_times": {"this_property": ["r²SCAN+rVV10 single point with electric field gradients (12 atoms, 5×5×5 k-mesh, spin-polarised): 68 s on 16 vCPUs (AMD EPYC)."]}}